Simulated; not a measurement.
{"formula": "KSn2Se4", "space_group": "Cm", "property": "spin–orbit splittings at the band edges", "method": {"name": "r²SCAN with spin–orbit coupling", "program": "dft", "known_error": "In our tests on 11 semiconductors with no atom heavier than tellurium, r²SCAN's split-off energies were typically 5% under the measured ones (in Carrier and Wei, arXiv:cond-mat/0403409), while its gaps are usually too narrow, and its spin splittings have had only one test against measurement (Sakano et al., arXiv:1205.3005)."}, "notes": ["The bands, and so the gap, were made self-consistent with spin–orbit coupling, with no atom moved.", "Coordinates of k are in the reciprocal axes of the conventional cell.", "The remaining notes are on the crystal's structure and ground state.", "The gap in r²SCAN+rVV10 is typically 20 to 30% too narrow, by our tests."], "structure": {"cell": {"a": 6.473, "b": 18.947, "c": 7.422, "beta": 96.8}, "sites": [["K", "4b", 0, 0.1549, 0], ["Sn", "2a", 0.4033, 0, 0.5864], ["Sn", "2a", 0.5083, 0, 0.0933], ["Sn", "4b", 0.4863, 0.189, 0.4058], ["Se", "2a", 0.1772, 0, 0.8365], ["Se", "2a", 0.1845, 0, 0.2864], ["Se", "4b", 0.0077, 0.3351, 0.0803], ["Se", "4b", 0.1175, 0.1879, 0.5032], ["Se", "4b", 0.1801, 0.4025, 0.6148]], "relaxed_in": "r²SCAN+rVV10", "starting_structure": "a calculated one from the Materials Project"}, "values": {"r²SCAN_gap_without_the_coupling_eV": 1.63, "r²SCAN_gap_with_the_coupling_eV": 1.61, "valence_top_at": "near k = (0.44, 0.77, −0.4)", "conduction_bottom_at": "Γ", "valence_spin_splitting_meV": 14, "conduction_spin_splitting_meV": 0, "conduction_spin_splitting_coefficient_α_eV_Å": 0.08}, "ground_state": {"method": "r²SCAN+rVV10", "program": "dft", "energy_above_hull_meV_per_atom": 17, "magnetic_order": "none"}, "notes_on_the_results": {"notes": ["Without the coupling, neither edge is a threefold level that lies clear of the other bands, so no split-off energy is given.", "Spins at the valence edge: the band's two branches lie 14 meV apart. The edge lies 0.136 Å⁻¹ from the zone-boundary point k = (0.5, 0.5, −0.5), where time reversal makes them meet, and 8.9 meV higher than the band there. The mean of the two branches is higher at the edge too, and without the coupling the edge already lies 0.17 Å⁻¹ from that point. So it has been moved by something besides the splitting, and no linear coefficient describes it. Close to that point the band's branches part by 2αk, with α of 0.16 eV Å roughly along [3 0 −1] and next to nothing across it, which doesn't count as the edge's.", "Spins at the conduction edge: the band's two branches lie within 1 meV of each other. Near Γ they part by 2αk, with a linear coefficient α of 0.08 eV Å along [1 0 1], under 0.05 along [0 1 0], and next to nothing at right angles to both. The spins mix Rashba's pattern with Dresselhaus's. Their component along any one axis makes up at most 86% of their squared length, with each direction of k weighted by its splitting squared. Rashba's pattern makes up 65% of the spins' squared length, with the same weights."]}, "run_times": {"this_property": ["r²SCAN single point, 2 runs (14 atoms): 23 s (24 k-points) and 45 s (80 k-points) on 4 vCPUs (AMD EPYC).", "r²SCAN single point with band energies, 3 runs (14 atoms, 24 k-points): from 18 s (bands at 30 k-points) to 27 s (bands at 65 k-points) on 16 vCPUs (AMD EPYC), summing to 71 s.", "r²SCAN+SOC single point with band energies (14 atoms, 24 k-points, with a search for the band edges over many further k-points): 2.5 min on 16 vCPUs (AMD EPYC).", "Together these used 63 vCPU-minutes."]}}